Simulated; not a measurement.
{"formula": "Y3Mg3CuAgGa", "space_group": "P-6", "property": "plasma frequency and Fermi velocity", "method": {"name": "r²SCAN", "program": "The DFT code and BoltzTraP2 26.3.1", "known_error": "In our tests on 28 metals, its plasma frequencies missed the measured ones by 13% in the median and were mostly too high, most of all in the magnets Fe and FeSn, at 1.7 and 2.6 times the measured."}, "notes": ["BoltzTraP2 interpolated the bands from 319 irreducible k-points. The sums over the Fermi surface are at 300 K, without spin–orbit coupling. The plasma frequency is Drude's, unscreened. All electrons are taken to have one mean free path λ, which isn't calculated. Correlations that make electrons heavier are left out."], "values": {"plasma_frequency_eV": 3.02, "rms_fermi_velocity_1e5_m_per_s": 3.32, "resistivity_times_mean_free_path_1e-16_ohm_m2": 19.1, "lowest_plasma_frequency_eV": 2.61, "highest_plasma_frequency_eV": 3.7, "resistivity_times_mean_free_path_along_best_axis_1e-16_ohm_m2": 11.9, "resistivity_times_mean_free_path_along_worst_axis_1e-16_ohm_m2": 27.3}, "structure": {"cell": {"a": 7.364, "c": 4.308}, "sites": [["Y", "3j", 0.4152, 0.0096, 0], ["Mg", "3k", 0.2392, 0.2384, 0.5], ["Cu", "1a", 0, 0, 0], ["Ag", "1d", "1/3", "2/3", 0.5], ["Ga", "1f", "2/3", "1/3", 0.5]], "relaxed_in": "r²SCAN", "starting_structure": "a calculated one from the Open Quantum Materials Database"}, "ground_state": {"method": "r²SCAN", "program": "dft", "energy_above_hull_meV_per_atom": 13, "magnetic_order": "none"}, "notes_on_the_results": {"notes": ["The plasma frequency is 2.61 eV in the ab plane and 3.70 along c, with a root mean square of 3.02. On their own k-mesh, these sums have 0.71 states per eV and atom at the Fermi level.", "The resistivity times λ is 27.3 × 10⁻¹⁶ Ω m² in the ab plane and 11.9 along c, with a harmonic mean of 19.1."]}, "run_times": {"this_property": ["r²SCAN single point with band energies (9 atoms, 243 k-points, bands at 54 k-points): 14 s on 4 vCPUs (AMD EPYC).", "r²SCAN single point with band energies, 4 runs (9 atoms, 243 k-points): from 11 s (bands at 120 k-points) to 20 s (bands at 320 k-points) on 16 vCPUs (AMD EPYC), summing to 57 s.", "BoltzTraP2, band interpolation and Boltzmann transport, 3 runs (9 atoms, 6 bands): from 3 s (319 irreducible k-points) to 4 s (120 irreducible k-points) on 4 vCPUs (AMD EPYC), summing to 11 s.", "Together these used 17 vCPU-minutes."]}}